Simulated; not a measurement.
{"formula": "CaPtAuGe2", "space_group": "P4/nmm", "property": "Mössbauer parameters", "of": {"nucleus": "197Au"}, "method": {"name": "r²SCAN", "program": "dft", "known_error": "Those of linear gold(I) were 11 to 38% too small, and those of square-planar gold(III) up to 1.9 mm/s off, most of all where the measured one is near zero."}, "notes": ["Spin–orbit coupling is left out, which can move the gradients at and beside Pt and Au. In our tests it moved some heavy elements' by next to nothing, and Bi's in Bi₂Se₃ by over half."], "values": {"sites": {"Au": {"isomer_shift_mm_per_s": null, "quadrupole_splitting_mm_per_s": -0.23, "Vzz_1e21_V_per_m2": -2.15, "asymmetry": 0, "Vzz_axis": "along c"}}}, "structure": {"origin_choice": 2, "cell": {"a": 4.386, "c": 10.186}, "sites": [["Ca", "2c", 0.25, 0.25, 0.2519], ["Pt", "2c", 0.25, 0.25, 0.6177], ["Au", "2a", 0.75, 0.25, 0], ["Ge", "2b", 0.75, 0.25, 0.5], ["Ge", "2c", 0.25, 0.25, 0.8566]], "relaxed_in": "r²SCAN", "starting_structure": "a guess, made by putting other elements into another crystal's structure, and relaxing or resizing it with learned potentials"}, "ground_state": {"method": "r²SCAN", "program": "dft", "energy_above_hull_meV_per_atom": 4, "magnetic_order": "none"}, "notes_on_the_results": {"notes": ["The parameters are for atoms at rest. Velocities are for the γ ray of 77.3 keV. The splitting has the sign of eQVzz, for the ground level's tabulated quadrupole moment Q of +547 mb (Stone, IAEA, INDC(NDS)-0833, 2021).", "At Au the isomer shift comes out as +2.34 mm/s.", "At Au, a coarser mesh of k-points changes the quadrupole splitting by 0.02 mm/s.", "By Löwdin's projections in the DFT code, Au's d orbitals hold 9.62 electrons, and dxy + dx²−y² − (dxz + dyz)/2 − dz² is +0.02, with z along the axis of Vzz. These counts move charge from anions to cations, so they compare only between sites with like neighbours, and to about 0.03 electron. A positive imbalance makes Vzz more positive, but uneven p orbitals, which aren't counted, often outweigh it.", "The isomer shift is against a source in Pt, from the density at the nucleus by a straight line that is fitted to the measured shifts of 12 sites. It misses those by nearly a fifth of their range, so the shift isn't given as a value."]}, "run_times": {"this_property": ["r²SCAN single point with electric field gradients (10 atoms, 2,028 k-points): 73 s on 4 vCPUs (Intel Xeon).", "r²SCAN single point with electric field gradients on a coarser k-mesh as a check (10 atoms, 968 k-points): 95 s on 4 vCPUs (Intel Xeon).", "r²SCAN single point (10 atoms, 432 k-points): 32 s on 4 vCPUs (AMD EPYC).", "Together these used 13 vCPU-minutes."]}}